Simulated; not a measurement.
{"material": "amorphous Hf₈₄Sr₁₆ oxide", "family": "amorphous high-κ oxides", "design": {"base": "Hf", "second": "Sr", "second_percent": 16, "third": null, "third_percent": 0, "fourth": null, "fourth_percent": 0, "nitrogen": 0}, "nominal_atomic_percent": {"Hf": 29.58, "O": 64.79, "Sr": 5.63}, "method": "One cell of this glass, which learned potentials quenched from the melt and DFT then relaxed. One cell's values scatter about the glass's. Springs kept the hot anions from pairing. So fast a quench leaves more disorder than a real glass has, and the composition may really crystallise or unmix. VASP then calculated the cells in r²SCAN+rVV10 at one k-point, without spin. A cell counts as relaxed if no force is over 0.15 eV/Å. A learned potential proposes how the ions follow a strain or a field, and directions in which it slides are pinned. That can leave one cell's modulus a fifth too high. The moduli are Voigt's averages, an upper bound. Neighbours are counted within 1.32 times the cation's usual distance to its three nearest anions, and their means are over the cations. The mean bond length averages each kind of bond's median. The formation energy is from the elements' crystals and molecules, whose runs had their own cutoff and k-meshes, with no correction. The electrons' responses are plain r²SCAN's. The spectrum is of independent electrons on a finer mesh, with the empty bands raised by HSE06's shift. Tauc's line is fitted where α is 30,000 to 200,000 per cm, and no gap is given where it ends well below the cells' lowest transitions. The index is at 633 nm, from ε∞ in a finite field, with that spectrum's dispersion.", "check_against_measurements": {"summary": "Against measurements on dense films and bulk glasses of oxides and oxynitrides, this method's mean error, and its root-mean-square error in a change, were: density 1% low and 5% (45 cases); Young's modulus 18% low and 21% (29 cases); index 1% high and 3% (34 cases); dielectric constant κ 3% low and 37% (76 cases); Tauc gap 13% low and 23% (31 cases, and 1 with no value). Over amorphous materials of all sorts, they were 1% high and 2% for 50 bond lengths, and 1% high and 13% for 53 coordination numbers. No formation energy or thermal conductivity was compared.", "properties": {"density": {"bar": "met", "least_change_taken_as_resolved": "12%"}, "Young's modulus": {"bar": "missed, with an error in a change of 21% (23% among films), against a bar of 11% and 64% for predicting no change", "least_change_taken_as_resolved": "26%"}, "refractive index": {"bar": "missed, with an error in a change of 4.1% among films, against a bar of 3.5% and 19% for predicting no change", "least_change_taken_as_resolved": "7%"}, "dielectric constant κ": {"bar": "missed, with an error in a change of 37% (45% among films), against a bar of 15% and 90% for predicting no change", "least_change_taken_as_resolved": "57%"}, "Tauc gap": {"bar": "missed, with an error in a change of 23%, against a bar of 9% and 39% for predicting no change", "least_change_taken_as_resolved": "26%"}, "mean bond length": {"bar": "missed, with an error in a change of 2.7% among films, against a bar of 2% and 22% for predicting no change", "least_change_taken_as_resolved": "4%"}, "mean coordination number": {"bar": "missed, with an error in a change of 13% (15% among films), against a bar of 10% and 69% for predicting no change", "least_change_taken_as_resolved": "17%"}}}, "atoms_in_the_cell": {"Hf": 30, "O": 65, "Sr": 5}, "density_g_per_cm3": 8.89, "youngs_modulus_gpa": 132.082, "mean_coordination": 6.629, "mean_bond_length_angstrom": 2.213, "formation_energy_ev_per_atom": -3.716, "static_dielectric_constant": 20.93, "refractive_index": 2.052, "tauc_gap_ev": 5.517, "bulk_modulus_gpa": 109.927, "shear_modulus_gpa": 50.811, "electronic_dielectric_constant": 4.091, "hse06_gap_between_levels_at_gamma_ev": 5.402, "failures": [], "structure_from_the_learned_potential": {"cubic_cell_side_angstrom": 10.849, "positions_angstrom": {"Hf": [[6.217, 8.906, 4.29], [0.805, 0.797, 4.768], [8.104, 4.364, 6.347], [3.976, 8.54, 1.616], [2.563, 7.945, 4.5], [4.584, 6.185, 9.806], [8.082, 1.393, 10.221], [10.123, 6.675, 0.929], [10.785, 6.277, 7.157], [2.469, 0.456, 7.812], [4.655, 0.72, 10.225], [6.631, 6.339, 1.535], [8.633, 6.544, 4.049], [7.675, 7.661, 7.079], [10.703, 2.489, 7.48], [9.72, 10.17, 7.951], [2.666, 5.844, 1.993], [1.728, 8.366, 9.6], [6.328, 0.136, 7.309], [8.287, 1.266, 4.763], [4.327, 8.591, 7.408], [8.122, 4.786, 9.452], [0.822, 0.751, 10.641], [4.885, 3.38, 1.406], [2.214, 1.946, 2.158], [10.402, 8.901, 5.108], [6.875, 8.782, 10.149], [4.573, 1.445, 4.903], [6.37, 0.488, 2.165], [4.935, 3.259, 7.607]], "O": [[8.107, 1.33, 2.704], [6.114, 1.875, 0.563], [8.33, 3.252, 10.686], [3.191, 3.809, 2.618], [9.107, 3.615, 7.956], [9.773, 8.243, 7.033], [4.617, 6.689, 2.268], [0.326, 9.98, 9.28], [0.961, 2.624, 0.668], [0.719, 4.369, 7.301], [5.283, 9.898, 8.93], [7.147, 6.073, 5.779], [3.475, 7.381, 8.683], [0.279, 8.211, 0.286], [1.667, 1.771, 6.383], [8.133, 7.627, 0.433], [2.639, 5.936, 4.053], [0.898, 7.327, 5.676], [10.01, 2.103, 5.639], [2.736, 10.643, 9.859], [4.132, 3.351, 5.724], [8.769, 6.111, 7.891], [6.026, 1.874, 6.399], [7.362, 10.493, 0.23], [8.176, 0.116, 6.489], [6.185, 9.04, 6.42], [4.755, 10.355, 1.046], [2.766, 1.137, 4.068], [5.07, 1.936, 2.967], [9.771, 0.842, 0.394], [9.681, 5.402, 5.395], [2.422, 9.303, 7.641], [0.624, 2.355, 3.417], [9.404, 1.181, 8.639], [6.654, 4.258, 7.848], [6.446, 5.347, 10.509], [4.326, 9.079, 3.598], [2.27, 7.893, 2.504], [9.821, 10.709, 4.169], [0.156, 10.55, 6.516], [7.041, 9.476, 2.598], [1.365, 9.637, 4.47], [7.948, 9.292, 8.515], [3.963, 4.689, 8.579], [6.174, 4.556, 2.32], [6.283, 0.215, 4.423], [6.737, 7.057, 3.475], [0.773, 5.449, 1.506], [3.78, 4.896, 0.393], [10.043, 7.785, 3.322], [8.264, 8.344, 5.098], [3.935, 1.733, 8.498], [0.884, 6.8, 8.772], [9.808, 5.419, 10.319], [7.712, 3.213, 4.828], [1.535, 0.16, 1.546], [5.48, 7.739, 0.286], [6.134, 7.348, 8.508], [1.191, 1.838, 8.885], [6.463, 1.322, 8.949], [8.655, 5.697, 2.211], [2.936, 7.348, 0.182], [4.137, 7.531, 5.726], [3.547, 2.028, 0.498], [4.207, 10.821, 6.48]], "Sr": [[9.454, 9.833, 1.854], [1.747, 3.979, 5.015], [9.721, 3.24, 1.863], [5.067, 5.383, 4.462], [1.632, 4.312, 9.833]]}}, "structure_relaxed_by_dft": {"cubic_cell_side_angstrom": 10.847, "positions_angstrom": {"Hf": [[6.224, 8.902, 4.302], [0.805, 0.792, 4.755], [8.107, 4.358, 6.341], [3.973, 8.543, 1.623], [2.555, 7.942, 4.503], [4.584, 6.188, 9.806], [8.093, 1.392, 10.229], [10.103, 6.674, 0.931], [10.775, 6.282, 7.16], [2.46, 0.464, 7.798], [4.659, 0.721, 10.217], [6.626, 6.338, 1.535], [8.615, 6.535, 4.05], [7.664, 7.654, 7.089], [10.689, 2.47, 7.473], [9.72, 10.159, 7.956], [2.656, 5.848, 1.982], [1.73, 8.367, 9.61], [6.345, 0.129, 7.317], [8.284, 1.266, 4.755], [4.317, 8.612, 7.407], [8.117, 4.777, 9.441], [0.849, 0.751, 10.649], [4.893, 3.389, 1.395], [2.254, 1.943, 2.17], [10.386, 8.899, 5.109], [6.862, 8.792, 10.153], [4.575, 1.441, 4.902], [6.366, 0.488, 2.164], [4.937, 3.255, 7.595]], "O": [[8.105, 1.336, 2.697], [6.117, 1.88, 0.557], [8.34, 3.256, 10.683], [3.199, 3.821, 2.615], [9.089, 3.595, 7.952], [9.757, 8.241, 7.032], [4.611, 6.677, 2.257], [0.33, 9.974, 9.283], [0.985, 2.615, 0.676], [0.69, 4.365, 7.309], [5.287, 9.889, 8.931], [7.152, 6.071, 5.77], [3.481, 7.403, 8.696], [0.284, 8.207, 0.292], [1.659, 1.774, 6.377], [8.128, 7.637, 0.445], [2.638, 5.942, 4.052], [0.89, 7.329, 5.677], [10.0, 2.111, 5.623], [2.74, 10.634, 9.846], [4.123, 3.341, 5.725], [8.77, 6.096, 7.879], [6.033, 1.866, 6.394], [7.362, 10.498, 0.24], [8.182, 0.106, 6.476], [6.183, 9.039, 6.428], [4.775, 10.351, 1.033], [2.768, 1.115, 4.075], [5.027, 1.923, 2.948], [9.785, 0.836, 0.39], [9.684, 5.408, 5.393], [2.409, 9.303, 7.629], [0.641, 2.354, 3.413], [9.392, 1.176, 8.633], [6.652, 4.267, 7.837], [6.441, 5.338, 10.513], [4.335, 9.067, 3.595], [2.269, 7.891, 2.509], [9.815, 10.703, 4.166], [0.153, 10.57, 6.522], [7.057, 9.478, 2.611], [1.356, 9.634, 4.474], [7.935, 9.301, 8.513], [3.972, 4.685, 8.583], [6.17, 4.553, 2.332], [6.28, 0.222, 4.414], [6.724, 7.065, 3.472], [0.755, 5.444, 1.509], [3.775, 4.895, 0.387], [10.027, 7.784, 3.331], [8.25, 8.337, 5.106], [3.943, 1.729, 8.487], [0.898, 6.804, 8.762], [9.794, 5.441, 10.3], [7.691, 3.214, 4.818], [1.581, 0.153, 1.549], [5.475, 7.742, 0.294], [6.15, 7.339, 8.529], [1.189, 1.837, 8.883], [6.472, 1.322, 8.951], [8.641, 5.695, 2.208], [2.936, 7.336, 0.191], [4.143, 7.54, 5.728], [3.553, 2.035, 0.482], [4.212, 10.813, 6.486]], "Sr": [[9.453, 9.833, 1.849], [1.718, 3.997, 5.015], [9.741, 3.246, 1.864], [5.055, 5.383, 4.455], [1.641, 4.297, 9.817]]}}, "run_times": ["melt and quench on the learned potential PET-MAD-S 1.6 (with VASP's single points, to correct its pressure), 6 runs (99 to 102 atoms): 3,892 to 6,742 s each on 4 vCPUs (AMD EPYC, Intel Xeon).", "r²SCAN+rVV10 relaxation in VASP, 6 runs (99 to 102 atoms): 213 to 1,034 s each on 16 vCPUs (AMD EPYC, Intel Xeon).", "r²SCAN response to a field in VASP, 4 runs (99 to 102 atoms): 940 to 4,740 s each on 16 vCPUs (AMD EPYC, Intel Xeon).", "r²SCAN+rVV10 force constants in VASP, 4 runs (99 to 102 atoms): 525 to 1,804 s each on 16 vCPUs (AMD EPYC, Intel Xeon).", "r²SCAN+rVV10 elastic constants in VASP, 6 runs (99 to 102 atoms): 926 to 1,604 s each on 16 vCPUs (AMD EPYC, Intel Xeon).", "HSE06 levels in VASP, 4 runs (99 to 102 atoms): 108 to 294 s each on 16 vCPUs (AMD EPYC, Intel Xeon).", "r²SCAN optical spectrum in VASP, 4 runs (99 to 102 atoms): 468 to 773 s each on 16 vCPUs (AMD EPYC, Intel Xeon)."]}